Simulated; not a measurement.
{"formula": "IrSbTe", "space_group": "P2_13", "property": "point defect", "of": {"defect": "O on Te's site"}, "method": {"name": "HSE06 supercell at one k-point, with the atoms held where r²SCAN left them after a search in PBEsol, and corrected for its size", "program": "VASP 6.6.1, with our DFT code for the band gap and the permittivities, and pydefect 0.10.1 for the correction", "known_error": "This sort of defect wasn't checked systematically, but donors' levels deeper than 0.1 eV were 0.3 eV from measured ones on average, and anion vacancies' 0.5 eV."}, "notes": ["An electron that might trap itself beside it wasn't sought. Only the nearest neighbours are listed, so longer bonds may be left out."], "caution": "Some of these results are doubtful; see the notes after them.", "values": {"host_band_gap_eV": 1.26, "stable_charges": [0], "transition_levels": []}, "structure": {"cell": {"a": 6.448}, "sites": [["Ir", "4a", 0.0021, 0.0021, 0.0021], ["Sb", "4a", 0.6268, 0.6268, 0.6268], ["Te", "4a", 0.3749, 0.3749, 0.3749]], "relaxed_in": "r²SCAN", "starting_structure": "a calculated one from the Materials Project"}, "ground_state": {"method": "r²SCAN", "program": "our DFT code", "energy_above_hull_meV_per_atom": 0, "magnetic_order": "none"}, "notes_on_the_results": {"notes": ["Charges from +2 to −2 were calculated, in a supercell of 48 atoms whose images lie 11.2 Å apart. There, at one mean-value k-point, away from Γ, VASP relaxed 13 defect structures with PBEsol, and then, with r²SCAN, the best at each charge that the defect held. A relaxation stops, often at its first step in the second functional, once it is predicted to gain under 4 meV more in the first or 8 meV in the second, and that gain is counted. One that runs out of steps may have up to 50 meV left. The size correction (after Kumagai and Oba) uses a static permittivity of 23.", "VASP then ran HSE06 on one of the defect's structures and on the perfect cell, with the atoms held. Those are the states that were stable in r²SCAN or might become so, and the hybrid hasn't tested any other charge. The valence-band top is the perfect cell's highest level, moved by r²SCAN's step from its k-point to the true top, and the gap of 1.3 eV is HSE06's by our DFT code. These values leave out spin–orbit coupling, which narrows the ground state's gap by 0.03 eV.", "The defect is neutral at every Fermi level, with no level found in the gap. No positive state was found to be stable in the gap. No negative state was found to be stable in the gap.", "Counting from the valence-band top, the study from r²SCAN's energies, in the same gap, has no level in the gap.", "At a charge of 0, it has 1 Sb at 2.05 Å and 3 Ir at 2.77 to 2.83 Å, where Te had 3 Ir at 2.69 Å and 1 Sb at 2.81 Å, and lies 0.4 Å off the site.", "Another form of this crystal is 4 meV per atom lower, so this one may be unstable to a distortion that this supercell can't hold.", "The remaining notes are on the crystal's structure and ground state.", "Without spin–orbit coupling, a narrow gap in r²SCAN of a compound of Sb, Te, Hg or Tl can be too wide as well as too narrow."]}, "run_times": {"this_property": ["Our DFT code, r²SCAN single point (12 atoms, 32 k-points): 9 s on 4 vCPUs (AMD EPYC).", "Our DFT code, HSE06 single point with band energies (12 atoms, 54 k-points, bands at 3 k-points): 92 s on 16 vCPUs (AMD EPYC).", "Our DFT code, r²SCAN single point with band energies (12 atoms, 5×5×5 k-mesh, bands at 4 k-points): 13 s on 4 vCPUs (AMD EPYC).", "Our DFT code, r²SCAN DFPT Γ-point phonons, permittivity and Born charges with their ground state (12 atoms, 5×5×5 k-mesh, further k-points of its own for the field's response): 53 s on 16 vCPUs (AMD EPYC).", "pydefect, finite-size charge corrections, 12 runs: 2 to 3 s each on 4 vCPUs, summing to 30 s.", "Its runs, timed or not, include those on the perfect crystal, and the semilocal search for the defect's structures."]}}